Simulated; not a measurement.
{"formula": "NaOsO3", "space_group": "Pnma", "property": "relaxed structure and ground state", "method": {"name": "HSEsol", "program": "dft", "in_general": "The crystal is relaxed with density functional theory in a plane-wave PAW code, using HSEsol, a hybrid of PBEsol with a quarter of exact exchange at short range, with spin. DFT starts from a learned potential's guess (PET-MAD or PET-OMat) where that lies near the starting structure, and from the starting structure too where the guess goes far. A few collinear magnetic orders are tried wherever a moment survives, and the relaxation keeps the starting symmetry unless such an order lowers it. All this is at 0 K, for perfectly ordered crystals, without zero-point energy, spin–orbit coupling, a Hubbard U or long-range dispersion forces. Here r²SCAN relaxes each crystal first and searches its magnetic orders. HSEsol then relaxes it again on a coarser k-mesh, and its energy is corrected to the usual mesh by the change that r²SCAN shows between the two. In HSE06, where we tested it, that leaves an error of about 2 meV per atom in an insulator, and up to 20 in a metal. Where both functionals give a crystal no moments and a gap of over 0.15 eV, and r²SCAN shows that the coarser mesh displaces its structure, that is corrected in the same way.", "caveats": ["HSEsol keeps HSE06's screening length, which HSE06's authors chose partly by its agreement with 13 solids' measured band gaps, and this crystal may have been among them."]}, "values": {"volume_Å3_per_atom": 10.57, "density_g_per_cm3": 8.21, "formation_energy_eV_per_atom": -1.317, "band_gap_eV": 1.63, "least_direct_gap_eV": 1.69, "magnetic_order": "antiferromagnetic", "net_spin_moment_μB_per_formula_unit": 0.0, "largest_atomic_spin_moment_μB": 1.18}, "structure": {"cell": {"a": 5.333, "b": 7.507, "c": 5.278}, "sites": [["Na", "4c", 0.034, 0.25, 0.4923], ["Os", "4a", 0, 0, 0], ["O", "4c", 0.4874, 0.25, 0.5761], ["O", "8d", 0.2113, 0.5387, 0.71]], "relaxed_in": "HSEsol", "starting_structure": "a calculated one from the Materials Project", "before_relaxation": {"space_group": "Pnma", "cell": {"a": 5.4, "b": 7.564, "c": 5.301}, "sites": [["Na", "4c", 0.0426, 0.25, 0.4888], ["Os", "4a", 0, 0, 0], ["O", "4c", 0.4769, 0.25, 0.5874], ["O", "8d", 0.2069, 0.5451, 0.7044]]}}, "notes_on_the_results": {"notes": ["Relaxed NaOsO₃: space group Pnma, 20 atoms in the primitive cell, 10.57 Å³ per atom, 8.21 g/cm³", "Neighbours: Na has 10 O (8 at 2.29 to 2.63 and 2 at 2.95 to 3.01 Å) [2 more O at 3.18 Å]. Os has 6 O at 1.92 Å [OsO₆ octahedron]. O1 has 2 Os at 1.92 Å (156° apart) and 4 Na (2 at 2.29 to 2.46 and 2 at 2.95 to 3.01 Å). O2 has 2 Os at 1.92 Å (155° apart) and 3 Na (1 at 2.32, 1 at 2.57 and 1 at 2.63 Å). The shortest Na–Os distance is 3.11 Å, Na–Na 3.70 Å and Os–Os 3.75 Å.", "Formation energy: −1.317 eV per atom, from bcc Na (space group Im-3m), hcp Os (space group P6_3/mmc) and O₂ molecules.", "Magnetism: antiferromagnetic, with no net moment. Spins are opposed in all of the Os–Os pairs at 3.75 Å and in none at 5.28 Å. The spins form alternating (110) layers, 2.2 Å apart. The pairs that O bridges at over 140° are Os–O–Os at 3.75 Å (155 to 156°), all opposed. The moments within atomic spheres, whose radii are about 0.4 of each atom's shortest bond and so grow with it, are Os ±1.18 μB. r²SCAN searched the magnetic orders from 18 collinear starts, and its best with opposed spins was then relaxed in HSEsol, as were parallel spins. In HSEsol it lies 399 meV per Os below them. Only one of the two has a gap, so they may differ in the state of their orbitals and not just in the coupling of their spins. Their moments differ in size, with 0.93 μB on an atom of Os for parallel spins and 1.18 for opposed, so they may differ in their spin state too. So that difference isn't given as the energy between orders. In r²SCAN itself, the best order with opposed spins lies 201 meV per Os below parallel spins. The parallel state has little or no gap there.", "r²SCAN had relaxed the crystal to 10.80 Å³ per atom.", "Band gap (HSEsol): 1.63 eV, indirect, from a point near k = (0.15, 0.01, 0.04) to a point near k = (0.27, 0.02, 0.26). The least direct gap is 1.69 eV, at a point near k = (0.27, 0.02, 0.26). On this structure r²SCAN's gap is 0.61 eV, from a point near k = (0.02, 0.11, 0.19) to a point near k = (0.27, 0.02, 0.26), and its least direct gap is 0.66 eV. Here k is in the reciprocal axes of the conventional cell."]}, "run_times": {"this_calculation": ["r²SCAN single point, 9 runs (20 atoms): from 9 s (32 k-points, spin-polarised) to 26 s (96 k-points, spin-polarised, light settings) on 4 vCPUs, summing to 2.7 min.", "r²SCAN single point, 23 runs (spin-polarised): from 7 s (20 atoms, 128 k-points, light settings) to 28 s (40 atoms, 50 k-points, light settings) on 16 vCPUs, summing to 6.0 min.", "r²SCAN relaxation, 8 runs (spin-polarised): from 13 s (20 atoms, 96 k-points, 4 steps) to 56 s (40 atoms, 54 k-points, 6 steps) on 16 vCPUs, summing to 4.8 min.", "r²SCAN single point (20 atoms, 96 k-points, spin-polarised, light settings): 54 s on 16 vCPUs (Intel Xeon).", "HSEsol single point, 6 runs (20 atoms, 32 k-points, spin-polarised): 78 s to 2.0 min each on 16 vCPUs, summing to 9.2 min.", "PBEsol+U single point, 13 runs (20 atoms, 18 k-points, spin-polarised): 7 to 9 s each on 4 vCPUs (AMD EPYC), summing to 1.8 min.", "PBEsol+U search for the lowest filling of the orbitals, 2 runs (20 atoms, 18 k-points, spin-polarised, light settings): 2.0 to 2.3 min each on 4 vCPUs (AMD EPYC).", "HSEsol relaxation, 2 runs (20 atoms, 32 k-points, spin-polarised): 7.2 min (7 steps) and 15 min (6 steps) on 16 vCPUs (AMD EPYC).", "r²SCAN single point with band energies, 4 runs (20 atoms, 200 k-points, spin-polarised): from 10 s (bands at 10 k-points) to 22 s (bands at 181 k-points) on 16 vCPUs (AMD EPYC), summing to 63 s.", "HSEsol single point with band energies (20 atoms, 32 k-points, bands at 5 k-points, spin-polarised): 1.8 min on 16 vCPUs (AMD EPYC).", "Together these used 13 vCPU-hours."]}}